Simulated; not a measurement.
{"material": "amorphous Ta₅₅W₃₄Ge₁₁ oxide", "family": "optical oxide films and glasses", "design": {"base": "Ta", "second": "W", "second_percent": 34, "third": "Ge", "third_percent": 11, "fourth": null, "fourth_percent": 0}, "nominal_atomic_percent": {"Ge": 3.04, "O": 72.34, "Ta": 15.21, "W": 9.41}, "method": "One cell of this glass, which learned potentials quenched from the melt and DFT then relaxed. One cell's values scatter about the glass's. Springs kept the hot anions from pairing. So fast a quench leaves more disorder than a real glass has, and the composition may really crystallise or unmix. VASP then calculated the cells in r²SCAN+rVV10 at one k-point, without spin. A cell counts as relaxed if no force is over 0.15 eV/Å. A learned potential proposes how the ions follow a strain or a field, and directions in which it slides are pinned. That can leave one cell's modulus a fifth too high. The moduli are Voigt's averages, an upper bound. Neighbours are counted within 1.32 times the cation's usual distance to its three nearest anions, and their means are over the cations. The mean bond length averages each kind of bond's median. The formation energy is from the elements' crystals and molecules, whose runs had their own cutoff and k-meshes, with no correction. The electrons' responses are plain r²SCAN's. The spectrum is of independent electrons on a finer mesh, with the empty bands raised by HSE06's shift. Tauc's line is fitted where α is 30,000 to 200,000 per cm, and no gap is given where it ends well below the cells' lowest transitions. The index is at 633 nm, from ε∞ in a finite field, with that spectrum's dispersion.", "check_against_measurements": {"summary": "Against measurements on dense films and bulk glasses of oxides and oxynitrides, this method's mean error, and its root-mean-square error in a change, were: density 1% low and 5% (45 cases); Young's modulus 18% low and 21% (29 cases); index 1% high and 3% (34 cases); dielectric constant κ 3% low and 37% (76 cases); Tauc gap 13% low and 23% (31 cases, and 1 with no value). Over amorphous materials of all sorts, they were 1% high and 2% for 50 bond lengths, and 1% high and 13% for 53 coordination numbers. No formation energy or thermal conductivity was compared.", "properties": {"density": {"bar": "met", "least_change_taken_as_resolved": "12%"}, "Young's modulus": {"bar": "missed, with an error in a change of 21% (23% among films), against a bar of 11% and 64% for predicting no change", "least_change_taken_as_resolved": "26%"}, "refractive index": {"bar": "missed, with an error in a change of 4.1% among films, against a bar of 3.5% and 19% for predicting no change", "least_change_taken_as_resolved": "7%"}, "dielectric constant κ": {"bar": "missed, with an error in a change of 37% (45% among films), against a bar of 15% and 90% for predicting no change", "least_change_taken_as_resolved": "57%"}, "Tauc gap": {"bar": "missed, with an error in a change of 23%, against a bar of 9% and 39% for predicting no change", "least_change_taken_as_resolved": "26%"}, "mean bond length": {"bar": "missed, with an error in a change of 2.7% among films, against a bar of 2% and 22% for predicting no change", "least_change_taken_as_resolved": "4%"}, "mean coordination number": {"bar": "missed, with an error in a change of 13% (15% among films), against a bar of 10% and 69% for predicting no change", "least_change_taken_as_resolved": "17%"}}}, "atoms_in_the_cell": {"Ge": 3, "O": 71, "Ta": 14, "W": 10}, "density_g_per_cm3": 5.564, "youngs_modulus_gpa": 40.267, "mean_coordination": 5.074, "mean_bond_length_angstrom": 1.893, "formation_energy_ev_per_atom": -2.52, "static_dielectric_constant": 10.491, "refractive_index": 1.847, "tauc_gap_ev": 4.182, "bulk_modulus_gpa": 33.135, "shear_modulus_gpa": 15.518, "electronic_dielectric_constant": 3.266, "hse06_gap_between_levels_at_gamma_ev": 3.863, "failures": [], "structure_from_the_learned_potential": {"cubic_cell_side_angstrom": 11.999, "positions_angstrom": {"Ge": [[9.508, 1.156, 9.38], [4.222, 6.06, 11.951], [9.893, 5.399, 5.231]], "O": [[10.731, 2.482, 9.176], [10.289, 7.456, 0.77], [5.483, 0.86, 10.552], [7.142, 4.566, 7.886], [3.383, 7.147, 3.521], [8.504, 8.035, 8.145], [10.846, 0.298, 10.371], [6.312, 2.98, 6.059], [5.792, 5.868, 3.016], [4.684, 4.141, 8.137], [10.628, 9.275, 8.104], [1.392, 10.837, 2.34], [0.047, 4.899, 10.525], [1.866, 9.143, 4.202], [8.319, 2.169, 8.366], [5.266, 6.567, 7.268], [8.198, 10.468, 2.014], [9.616, 11.861, 8.154], [9.302, 4.003, 6.13], [6.909, 5.633, 5.444], [7.895, 10.353, 6.628], [5.555, 9.023, 10.303], [7.968, 7.854, 2.426], [8.936, 5.96, 3.891], [11.167, 1.417, 4.394], [0.397, 7.303, 7.824], [5.757, 2.844, 0.814], [2.022, 4.814, 3.371], [9.48, 5.021, 11.659], [7.744, 8.325, 5.064], [1.078, 0.939, 0.499], [1.095, 8.387, 1.083], [5.413, 7.953, 4.736], [8.451, 1.382, 5.822], [3.257, 10.389, 0.094], [3.601, 0.65, 1.706], [4.305, 10.0, 5.194], [10.154, 6.766, 6.291], [2.834, 7.739, 6.363], [6.676, 0.526, 1.175], [4.213, 4.948, 5.157], [8.441, 1.123, 10.775], [5.761, 9.25, 7.353], [1.349, 8.728, 9.883], [5.677, 9.627, 1.072], [0.884, 10.648, 11.754], [10.223, 10.252, 0.339], [4.195, 3.284, 3.081], [10.278, 5.286, 8.386], [0.258, 7.005, 3.272], [6.678, 10.843, 4.167], [10.639, 7.115, 10.11], [8.827, 0.702, 3.233], [5.755, 6.883, 0.373], [3.537, 7.96, 8.809], [11.391, 4.857, 4.534], [3.243, 7.518, 11.617], [8.036, 10.248, 9.554], [9.291, 3.218, 3.27], [1.573, 9.88, 7.383], [0.796, 4.044, 7.894], [6.104, 1.249, 3.508], [6.794, 3.41, 10.476], [8.067, 8.696, 11.877], [11.998, 5.541, 1.037], [11.883, 3.177, 2.379], [3.59, 5.315, 1.343], [6.383, 6.587, 9.649], [4.409, 5.039, 10.614], [10.556, 0.921, 1.342], [10.755, 9.29, 2.824]], "Ta": [[0.301, 4.977, 2.888], [5.405, 7.872, 8.565], [0.525, 8.729, 2.859], [10.216, 7.356, 8.114], [6.722, 1.709, 11.398], [3.99, 5.259, 3.241], [5.983, 4.692, 9.413], [5.531, 4.762, 6.488], [9.243, 8.89, 1.515], [2.071, 8.966, 11.581], [6.412, 9.54, 5.537], [11.241, 11.744, 0.036], [7.214, 6.785, 3.979], [4.999, 1.921, 2.195]], "W": [[8.041, 2.783, 6.681], [1.819, 8.346, 8.056], [6.278, 8.565, 11.878], [3.477, 8.428, 4.854], [10.815, 6.068, 11.65], [2.193, 11.668, 1.026], [10.501, 2.028, 2.946], [7.382, 11.886, 2.785], [8.93, 10.141, 8.11], [11.487, 4.117, 8.977]]}}, "structure_relaxed_by_dft": {"cubic_cell_side_angstrom": 11.955, "positions_angstrom": {"Ge": [[9.483, 1.169, 9.334], [4.229, 6.014, 11.902], [9.839, 5.373, 5.195]], "O": [[10.708, 2.489, 9.11], [10.231, 7.387, 0.779], [5.453, 0.932, 10.472], [7.157, 4.531, 7.831], [3.329, 7.147, 3.472], [8.442, 8.054, 8.103], [10.796, 0.293, 10.313], [6.263, 2.95, 6.008], [5.75, 5.866, 2.999], [4.7, 4.041, 8.099], [10.572, 9.264, 8.043], [1.389, 10.8, 2.356], [0.077, 4.918, 10.438], [1.814, 9.104, 4.26], [8.27, 2.159, 8.335], [5.283, 6.457, 7.386], [8.187, 10.467, 1.898], [9.596, 11.837, 8.091], [9.277, 3.962, 6.084], [6.872, 5.599, 5.429], [7.8, 10.377, 6.602], [5.54, 9.01, 10.304], [7.917, 7.871, 2.435], [8.895, 5.933, 3.843], [11.114, 1.433, 4.385], [0.356, 7.286, 7.787], [5.752, 2.896, 0.797], [2.013, 4.756, 3.358], [9.456, 4.942, 11.632], [7.692, 8.283, 5.092], [1.035, 0.947, 0.527], [1.061, 8.37, 1.081], [5.361, 7.878, 4.766], [8.408, 1.352, 5.792], [3.272, 10.338, 0.15], [3.585, 0.708, 1.676], [4.276, 9.964, 5.167], [10.076, 6.752, 6.248], [2.823, 7.67, 6.376], [6.642, 0.575, 1.15], [4.146, 4.988, 5.156], [8.424, 1.175, 10.745], [5.704, 9.192, 7.346], [1.32, 8.609, 9.881], [5.707, 9.564, 1.114], [0.941, 10.649, 11.674], [10.282, 10.176, 0.356], [4.252, 3.292, 3.106], [10.286, 5.269, 8.305], [0.254, 6.962, 3.235], [6.662, 10.736, 4.084], [10.534, 7.074, 10.056], [8.797, 0.667, 3.262], [5.77, 6.804, 0.407], [3.535, 7.909, 8.838], [11.343, 4.833, 4.508], [3.277, 7.5, 11.629], [8.004, 10.266, 9.536], [9.191, 3.202, 3.245], [1.604, 9.85, 7.456], [0.865, 4.039, 7.81], [6.092, 1.205, 3.507], [6.807, 3.479, 10.44], [8.078, 8.653, 11.811], [0.022, 5.51, 0.998], [11.787, 3.166, 2.331], [3.566, 5.253, 1.319], [6.466, 6.604, 9.695], [4.373, 5.072, 10.495], [10.469, 0.907, 1.327], [10.69, 9.245, 2.866]], "Ta": [[0.294, 4.952, 2.857], [5.411, 7.855, 8.607], [0.517, 8.708, 2.874], [10.166, 7.343, 8.071], [6.694, 1.759, 11.345], [3.955, 5.243, 3.227], [6.0, 4.735, 9.349], [5.475, 4.706, 6.457], [9.239, 8.861, 1.513], [2.075, 8.918, 11.555], [6.36, 9.513, 5.537], [11.224, 11.721, 0.026], [7.172, 6.765, 3.971], [5.016, 1.926, 2.176]], "W": [[7.993, 2.766, 6.642], [1.824, 8.277, 8.051], [6.291, 8.494, 11.864], [3.452, 8.378, 4.85], [10.77, 6.022, 11.59], [2.19, 11.634, 1.029], [10.42, 2.016, 2.93], [7.352, 11.829, 2.752], [8.873, 10.131, 8.072], [11.503, 4.108, 8.893]]}}, "run_times": ["melt and quench on the learned potential PET-MAD-S 1.6 (with VASP's single points, to correct its pressure), 6 runs (98 to 101 atoms): 8,187 to 12,765 s each on 4 vCPUs (AMD EPYC).", "r²SCAN+rVV10 relaxation in VASP, 6 runs (98 to 101 atoms): 1,130 to 4,461 s each on 16 vCPUs (AMD EPYC).", "r²SCAN response to a field in VASP, 4 runs (98 to 101 atoms): 2,803 to 4,700 s each on 16 vCPUs (AMD EPYC).", "r²SCAN response to a field in VASP (again, by damped steps, as the Born charges had missed their sum rule), 2 runs (101 atoms): 4,470 to 6,234 s each on 16 vCPUs (AMD EPYC).", "r²SCAN+rVV10 force constants in VASP, 4 runs (98 to 101 atoms): 1,278 to 2,250 s each on 16 vCPUs (AMD EPYC).", "r²SCAN+rVV10 elastic constants in VASP, with no result: 2,708 s on 16 vCPUs (AMD EPYC).", "HSE06 levels in VASP, 4 runs (98 to 101 atoms): 343 to 376 s each on 16 vCPUs (AMD EPYC, Intel Xeon).", "r²SCAN optical spectrum in VASP, 4 runs (98 to 101 atoms): 747 to 1,417 s each on 16 vCPUs (AMD EPYC, Intel Xeon).", "r²SCAN+rVV10 elastic constants in VASP, 5 runs (98 to 101 atoms): 2,672 to 3,819 s each on 16 vCPUs (AMD EPYC)."]}